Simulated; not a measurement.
{"formula": "Sr2SnGe", "space_group": "P2_1/m", "property": "relaxed structure and formation energy", "method": {"name": "r²SCAN", "program": "dft", "known_error": "On alloys and other crystals with few anions or none in our tests, it missed measured formation enthalpies by 0.05 eV per atom and volumes by 1.5% on average. Its competing phases and elements may have used any of our builds. Put on one zero, their energies agreed within 0.13 meV per atom in nine of ten, but about one magnetic run in fifty ended in another state."}, "notes": ["A learned potential took the relaxation's first steps, and DFT finished it. No distortion of lower symmetry was looked for, except any that an order of spins or orbitals brings, so the crystal may be unstable against one.", "The values with spin–orbit coupling rest on a further run, with no atom moved. All the others leave it out.", "The hull is built from a list of measured and predicted phases of these elements, in the same method. Most of those were relaxed by a learned potential and then loosely by DFT, which in a few left the potential's cell as it was.", "The states at the Fermi level are averaged over about 0.1 eV.", "A label such as Sr1 counts that element's sites, in the structure's order.", "The formation energy is relative to fcc Sr (ferromagnetic in r²SCAN, unlike the real metal; the moments lower that metal by about 8 meV per Sr atom), grey Sn and diamond Ge.", "Our list of phases has no other structure of this formula, so none was compared.", "r²SCAN puts grey tin, the reference for Sn, about 0.1 eV per atom too far below white tin, the metal (against the real difference in Mehl et al., arXiv:2010.07168). So a metal's formation energy can be about 0.1 eV too high for each Sn atom, as our fit to measured intermetallics also finds, with a wide scatter. That changes its energy above the hull only where elemental Sn is a competing phase."], "structure": {"cell": {"a": 6.397, "b": 4.347, "c": 9.499, "beta": 105.3}, "sites": [["Sr", "2e", 0.1956, 0.25, 0.4261], ["Sr", "2e", 0.7142, 0.25, 0.9378], ["Sn", "2e", 0.6376, 0.25, 0.2853], ["Ge", "2e", 0.1352, 0.25, 0.7878]], "relaxed_in": "r²SCAN", "before_relaxation": {"source": "a calculated one from the Alexandria database", "space_group": "P2_1/m", "cell": {"a": 6.432, "b": 4.381, "c": 9.523, "beta": 105.58}, "sites": [["Sr", "2e", 0.1962, 0.25, 0.4254], ["Sr", "2e", 0.7146, 0.25, 0.9375], ["Sn", "2e", 0.6374, 0.25, 0.2864], ["Ge", "2e", 0.1361, 0.25, 0.7889]]}}, "values": {"formation_energy_eV_per_atom": -0.744, "energy_above_hull_meV_per_atom": 14, "cohesive_energy_eV_per_atom": 3.43, "band_gap_eV": 0.0, "states_at_fermi_level_per_eV_per_atom": 0.33, "unenhanced_sommerfeld_coefficient_mJ_per_K2_per_mol_of_atoms": 0.77, "density_g_per_cm3": 4.78, "volume_Å3_per_atom": 31.85, "magnetic_order": "none", "formation_energy_with_spin_orbit_eV_per_atom": -0.745, "band_gap_with_spin_orbit_eV": 0.0, "states_at_fermi_level_with_spin_orbit_per_eV_per_atom": 0.33, "dimensions_of_bonding": 3, "is_polar": false, "nearest_neighbours_Å": {"Sn–Ge": 2.8, "Sr–Ge": 3.33}, "neighbours": {"Sr1": "3 Ge (2 at 3.33 and 1 at 3.56 Å), 4 Sn (1 at 3.43, 2 at 3.44 and 1 at 3.47 Å) and 2 Sr at 3.85 Å", "Sr2": "4 Ge (2 at 3.33, 1 at 3.36 and 1 at 3.60 Å), 3 Sn (2 at 3.43 and 1 at 3.46 Å) and 8 Sr at 3.92 to 4.35 Å", "Sn": "2 Ge at 2.80 Å (102° apart) and 7 Sr at 3.43 to 3.47 Å", "Ge": "2 Sn at 2.80 Å (102° apart) and 7 Sr at 3.33 to 3.60 Å"}, "lowest_mixture_of_other_formulas": [{"formula": "SrGe", "space_group": "Cmcm", "share_of_atoms": 0.5, "formation_energy_eV_per_atom": -0.721, "structure_is_from": "the Materials Project"}, {"formula": "SrSn", "space_group": "Cmcm", "share_of_atoms": 0.5, "formation_energy_eV_per_atom": -0.795, "structure_is_from": "the Materials Project"}], "energy_above_that_mixture_meV_per_atom": 14}, "notes_on_the_results": {"notes": ["The relaxed crystal is itself among the listed phases, one from Alexandria.", "No moments survive from a start with parallel spins."]}, "run_times": {"relaxation_and_ground_state": ["The learned potential PET-MAD, first guess at the structure, which DFT may not use (8 atoms): 13 s on 4 vCPUs (Intel Xeon).", "r²SCAN single point, 3 runs (8 atoms): from 12 s (120 k-points, light settings) to 21 s (120 k-points, spin-polarised, light settings) on 4 vCPUs (AMD EPYC), summing to 48 s.", "r²SCAN single point (8 atoms, 360 k-points): 9 s on 16 vCPUs (AMD EPYC).", "r²SCAN relaxation (8 atoms, 144 k-points, 5 steps): 14 s on 16 vCPUs (AMD EPYC).", "r²SCAN single point with band energies (8 atoms, 180 k-points, bands at 272 k-points): 13 s on 16 vCPUs (AMD EPYC).", "r²SCAN single point with density of states (8 atoms, 80 k-points, 640-point k-mesh for the density of states): 9 s on 16 vCPUs (AMD EPYC).", "r²SCAN+SOC single point with density of states (8 atoms, 80 k-points, 640-point k-mesh for the density of states): 33 s on 16 vCPUs (AMD EPYC).", "Together these used 25 vCPU-minutes."]}}